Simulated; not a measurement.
{"formula": "Cu2GaAlS4", "space_group": "I-4", "property": "piezoelectric response", "method": {"name": "r²SCAN, from the Berry phases and stresses of strained cells, the Born charges and the vibrations at Γ, at 0 K", "program": "dft", "known_error": "In our tests of r²SCAN on three crystals like wurtzite, d₃₃ was 2 to 20% from the measured one, and a soft crystal's coefficients, or those whose electrons' and atoms' parts largely cancel, can be much further off."}, "notes": ["The coefficients are the independent ones of one domain, in Voigt's notation, with x along a and y in the plane of a and b. e is for a held strain, and d for a free crystal.", "The remaining notes are on the crystal's structure and ground state.", "r²SCAN puts Cu's and Ag's filled d levels too high, so such a compound's gap is typically 0.6 to 1.1 eV too narrow, and can close."], "caution": "Some of these results are doubtful; see the notes after them.", "structure": {"cell": {"a": 5.308, "c": 10.49}, "sites": [["Cu", "2a", 0, 0, 0], ["Cu", "2c", 0, 0.5, 0.25], ["Ga", "2b", 0, 0, 0.5], ["Al", "2d", 0, 0.5, 0.75], ["S", "8g", 0.2465, 0.252, 0.626]], "relaxed_in": "r²SCAN", "starting_structure": "a calculated one from the Materials Project"}, "values": {"largest_longitudinal_e_C_per_m2": 0.14, "largest_longitudinal_d_pC_per_N": 1.3, "largest_shear_d_pC_per_N": 2.3, "size_of_hydrostatic_d_pC_per_N": 0.0, "largest_longitudinal_g_mV_m_per_N": 16.7, "largest_thickness_coupling_k2_percent": 0.2, "largest_shear_thickness_coupling_k2_percent": 0.3, "largest_clamped_film_e31f_C_per_m2": 0.12, "largest_harvesting_figure_GPa": 0.2, "e_C_per_m2": {"e14": 0.11, "e15": 0.03, "e31": 0.02, "e36": 0.11}, "d_pC_per_N": {"d14": 2.2, "d15": 0.6, "d31": 0.5, "d36": 2.1}, "elastic_constants_GPa": {"C11": 118, "C12": 69.4, "C13": 72.4, "C33": 122, "C44": 53.2, "C66": 53.2, "C16": 0.3}}, "ground_state": {"method": "r²SCAN", "program": "dft", "energy_above_hull_meV_per_atom": 1, "magnetic_order": "none"}, "notes_on_the_results": {"notes": ["The longitudinal e is largest in size along (x, y, z) = (0.64, 0.51, 0.58), at +0.14 C/m². Of that, −0.66 comes from the electrons with the atoms held, and +0.80 from the atoms' shifts.", "A plate's most nearly longitudinal thickness vibration has a coupling k² of up to 0.2%, with the plate's normal along (x, y, z) = (0.66, 0.50, 0.57). Along it, the static permittivity with the cell held is 8.8, and the stiffness against stretching is 157 GPa. A shear thickness vibration's k² is up to 0.3%, with the normal along (x, y, z) = (0.79, 0.61, 0.00).", "In a film that its substrate holds in the plane, the transverse coefficient e₃₁,f, which is the charge on its faces for a stretch in the plane, is up to 0.12 C/m² in size, with the film's normal along (x, y, z) = (0.09, 0.99, 0.07). The harvesting figure e₃₁,f²/ε is up to 0.2 GPa, with the normal along (x, y, z) = (0.09, 0.99, 0.07), where the film's relative permittivity is 8.6.", "In size, the largest longitudinal d is 1.3 pC/N, along (x, y, z) = (0.66, 0.48, 0.58). The largest voltage coefficient g of a plate with electrodes on its faces, which is d over the free crystal's permittivity, both along its normal, is 16.7 mV m/N, along (x, y, z) = (0.66, 0.49, 0.57). The largest shear coefficient of any cut is 2.3 pC/N in size, with the field along c, and the shear in the plane normal to the field. The crystal isn't polar, so an equal pressure on all sides gives no polarisation.", "The electrons' and the atoms' parts largely cancel, so e and the figures that follow from it are rough."]}, "run_times": {"this_property": ["r²SCAN DFPT Γ-point phonons, permittivity and Born charges with their ground state (8 atoms, 5×5×5 k-mesh, 6×6×6 k-mesh for the field's response in a reduced basis): 2.5 min on 16 vCPUs (AMD EPYC).", "r²SCAN single point with Berry-phase polarisation, 3 runs (8 atoms, 7×7×7 k-mesh): 18 to 27 s each on 4 vCPUs (AMD EPYC), summing to 72 s.", "r²SCAN single point with Berry-phase polarisation, 2 runs (8 atoms, 7×7×7 k-mesh): 30 to 31 s each on 16 vCPUs (AMD EPYC).", "Together these used 61 vCPU-minutes."]}}